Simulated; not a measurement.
{"formula": "Ag10Si4O13", "space_group": "P-1", "property": "point defect", "of": {"defect": "As on Si's site", "site": ["Si", "2i", 0.0716, 0.966, 0.2499]}, "method": {"name": "r²SCAN supercell at one k-point, searched from several starting structures in PBEsol, corrected for its size, and set against HSE06's band edges", "program": "VASP 6.6.1, with our DFT code for the band edges and the permittivity, and pydefect 0.10.1 for the correction"}, "notes": ["Only the nearest neighbours are listed, so longer bonds may be left out.", "The remaining notes are on the crystal's structure and ground state.", "r²SCAN puts Cu's and Ag's filled d levels too high, so such a compound's gap is typically 0.8 to 1.5 eV too narrow, and can close."], "caution": "Some of these results are doubtful; see the notes after them.", "values": {"host_band_gap_eV": 1.63, "stable_charges": [1, 0], "transition_levels": [{"charges": "+1/0", "above_valence_band_eV": 1.58, "below_conduction_band_eV": 0.05, "kind": "shallow donor"}], "formation_energy_with_fermi_level_at_valence_band_top_eV": {"+1": -0.42, "0": 1.16, "-1": 3.03}, "formation_energy_with_fermi_level_in_mid_gap_eV": 0.4, "growth_for_these_energies": {"chemical_potentials_from_elements_at_0_K_eV": {"As": -4.22, "Si": -8.23}, "in_equilibrium_with": ["the phases into which the crystal would decompose, in its place", "solid SiO₂ from the Materials Project", "solid Ag₄SiO₄ from the Materials Project", "solid Ag₃O from the Materials Project", "solid Ag₃AsO₄ from the Materials Project"]}}, "structure": {"cell": {"a": 7.996, "b": 9.211, "c": 11.367, "alpha": 112.49, "beta": 98.25, "gamma": 101.56}, "sites": [["Ag", "2i", 0.0114, 0.1968, 0.076], ["Ag", "2i", 0.1231, 0.5983, 0.1341], ["Ag", "2i", 0.1678, 0.7192, 0.4202], ["Ag", "2i", 0.1539, 0.4058, 0.4205], ["Ag", "2i", 0.2131, 0.1654, 0.5626], ["Ag", "2i", 0.3208, 0.3695, 0.9295], ["Ag", "2i", 0.3049, 0.0693, 0.0606], ["Ag", "2i", 0.3836, 0.7673, 0.0431], ["Ag", "2i", 0.4269, 0.8691, 0.3282], ["Ag", "2i", 0.4297, 0.267, 0.4076], ["Si", "2i", 0.0716, 0.966, 0.2499], ["Si", "2i", 0.2159, 0.577, 0.7451], ["Si", "2i", 0.2637, 0.9106, 0.7344], ["Si", "2i", 0.4464, 0.5118, 0.2511], ["O", "2i", 0.0158, 0.791, 0.1226], ["O", "2i", 0.1093, -0.005, 0.7082], ["O", "2i", 0.1154, 0.4093, 0.6166], ["O", "2i", 0.1572, 0.7287, 0.7216], ["O", "2i", 0.1691, 0.5797, 0.8793], ["O", "2i", 0.1768, 0.1185, 0.2231], ["O", "2i", 0.1893, 0.9588, 0.376], ["O", "2i", 0.2745, 0.4215, 0.1271], ["O", "2i", 0.3675, 0.8872, 0.6208], ["O", "2i", 0.3894, 0.5578, 0.3892], ["O", "2i", 0.3914, 0.0143, 0.8809], ["O", "2i", 0.4311, 0.6176, 0.7606], ["O", "2i", 0.4318, 0.3268, 0.7556]], "relaxed_in": "r²SCAN", "starting_structure": "a measured one from the Crystallography Open Database"}, "ground_state": {"method": "r²SCAN", "program": "our DFT code", "energy_above_hull_meV_per_atom": 23, "magnetic_order": "none"}, "notes_on_the_results": {"notes": ["Charges from +1 to −1 were calculated, in a supercell of 108 atoms whose images lie 10.9 Å apart. There, at one mean-value k-point, away from Γ, VASP relaxed 14 defect structures with PBEsol, and then, with r²SCAN, the best at each charge that the defect held. A relaxation stops, often at its first step in the second functional, once it is predicted to gain under 4 meV more in the first or 8 meV in the second, and that gain is counted. One that runs out of steps may have up to 50 meV left. The size correction (after Kumagai and Oba) uses a static permittivity of 9.8 to 15.2 by axis. Of three sites it is on the one that is lowest at a charge of +1, by 0.19 and 0.39 eV in PBEsol. Its other charges were started only there, and on another site its levels may differ. Of the four sites that Si has, only three were calculated.", "Aligned by the mean electrostatic potential, HSE06's valence-band top lies 0.77 eV below r²SCAN's, and its conduction-band bottom 0.21 eV above r²SCAN's, whose gap is 0.65 eV with the supercell's settings. Unless it is said below, a deep level stays put while those edges move, so its depth changes by that edge's shift.", "The level (+1/0) is shallow: no deeper state of its electron was found by a search that began in PBEsol, and a hydrogen-like model with a calculated band mass of 0.52 free-electron masses binds it by roughly 0.052 eV. No negative state was found to be stable in the gap (though the crossing (+1/−1) lies only 0.09 eV inside the conduction band).", "At a charge of +1, it has 4 O at 1.68 to 1.73 Å, where Si had 4 O at 1.62 to 1.65 Å.", "At a charge of −1 it or the atoms near it can rearrange, but the best such structure that was found misses being stable by 0.24 eV where it comes nearest: it has 4 O at 1.76 to 1.97 Å, where Si had 4 O at 1.62 to 1.65 Å, and lies 0.3 Å off the site, and one O atom has moved 1.3 Å off its site.", "By these energies the crystal can't form from O₂ at 1000 K and 1 bar (−1.10 eV for O), so, of the growths that its competing phases allow, the one that needs the least of that gas is taken, whether or not it is the best. These energies put the crystal 23 meV per atom above its competing phases of other formulas, which is within the functional's error, so it is taken as level with them, which narrows the chemical potentials' range or fixes them.", "With the Fermi level less than 0.42 eV above the valence-band top its energy is below zero, so it would form until it had pushed the Fermi level back.", "The remaining notes are on the crystal's structure and ground state.", "The crystal's relaxation moved far from the starting structure."], "on_the_method": {"known_error": "Twenty donors' levels were 0.15 eV from measured ones on average, but the seven deeper than 0.1 eV were 0.4 off and the worst 1.4; formation energies were 0.5 eV off for Schottky and Frenkel pairs, nearly all in halides, and a like calculation of neutral oxygen vacancies was 0.8 eV off."}}, "run_times": {"this_property": ["Our DFT code, r²SCAN single point (54 atoms, 18 k-points): 15 s on 16 vCPUs (AMD EPYC).", "Our DFT code, HSE06 single point with band energies (54 atoms, 12 k-points, bands at 1 k-point): 7.5 min on 32 vCPUs (AMD EPYC).", "Our DFT code, r²SCAN single point with band energies (54 atoms, 36 k-points, bands at 4 k-points): 28 s on 16 vCPUs (AMD EPYC).", "Our DFT code, r²SCAN DFPT Γ-point phonons, permittivity and Born charges with their ground state (54 atoms, 60 k-points, further k-points of its own for the field's response): 61 min on 16 vCPUs (AMD EPYC).", "pydefect, finite-size charge corrections, 14 runs: 2 s each on 4 vCPUs (Intel Xeon), summing to 28 s.", "Its runs, timed or not, include those on the perfect crystal, and any on an element, but not those behind its hull of competing phases."]}}